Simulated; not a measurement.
{"formula": "ZnAs", "space_group": "Pbca", "property": "the gap and the moments in a hybrid functional", "method": {"name": "a hybrid functional, starting from the crystal as relaxed in r²SCAN", "program": "dft", "settings": {"hybrid": "r2SCANh"}, "run_in": "r²SCANh", "as_run": ["The DFT code calculated the crystal as relaxed in r²SCAN, with no atom moved, in r²SCANh, which has 10% exact exchange at every range, with the rest of exchange and correlation from r²SCAN."], "in_general": "Bands and any moments are made self-consistent in the hybrid from the ground state's magnetic order, with atoms held and without spin–orbit coupling. The less a crystal screens, the more exact exchange it needs. In our tests against 125 nonmagnetic solids' measured gaps, HSE06 was mostly nearer where PBE0 gave under 5 eV, which averaged 0.5 too wide. PBE0 was nearer above. Beyond 6.5 eV both fell short. The DFT code gives the levels and the moments, and our own scripts find the band edges among them."}, "notes": ["The DFT code calculated the crystal as relaxed in r²SCAN, with no atom moved, in r²SCANh, which has 10% exact exchange at every range, with the rest of exchange and correlation from r²SCAN."], "values": {"band_gap_by_r²SCANh_in_eV": 1.04}, "structure": {"cell": {"a": 5.676, "b": 7.24, "c": 7.563}, "sites": [["Zn", "8c", 0.0361, 0.1149, 0.1333], ["As", "8c", 0.1367, 0.5738, 0.8991]], "relaxed_in": "r²SCAN", "starting_structure": "a measured one from the Crystallography Open Database"}, "notes_on_the_results": {"notes": ["Band gap (r²SCANh): 1.04 eV, indirect, from a point near k = (0.45, 0, 0) to a point near k = (0.28, 0.24, 0.12). At their nearest, the two edges' k-points lie 0.30 Å⁻¹ apart. The least direct gap is 1.49 eV, at a point near k = (0.47, 0, 0). r²SCAN's own gap is 0.62 eV, and its least direct gap is 1.03 eV. Here k is in the reciprocal axes of the conventional cell."]}, "run_times": {"this_calculation": ["r²SCANh single point (16 atoms, 54 k-points): 35 s on 16 vCPUs (Intel Xeon).", "r²SCANh single point with band energies (16 atoms, 54 k-points, bands at 8 k-points): 67 s on 16 vCPUs (Intel Xeon).", "Together these used 27 vCPU-minutes."]}}